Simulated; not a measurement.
{"step": "MoO2Br2* → MoO2Br* + Br*", "covered_by": "O*, 15 in the cell, or 12.1 a nm²", "face": "tetragonal MoSi₂(112)", "about": "Part of a network of reactions for the thermal atomic layer deposition of MoSi2 on itself. The slab was cut from the crystal at rev-vdW-DF2's lattice (a = 3.215, c = 7.867 Å), and is 8.3 Å thick, with its lowest 57% of atoms held and Si outermost. In rev-vdW-DF2 it had the lowest surface energy of 19 endings of 9 low-index faces that aren't polar, each in its smallest cell, at chemical potentials midway between those of the film's equilibria with its two neighbouring solids. In rev-vdW-DF2's tests of this slab with Cl, CO and an adatom, a finer k-mesh than the energies' moved an energy of adsorption by up to 0.02 eV (1.8%), a wider cell (where the site was the same) by 0.03 eV (2.3%), and more held layers by 0.09 eV (7.4%), where the percentages are of those energies' mean size. Its outer atoms shift off their symmetric places, in patterns that lie within 0.02 eV a cell of one another. The film is taken to be this form of the crystal, though it may grow in another, or be amorphous.", "method": "Plane-wave PAW DFT in our DFT code. rev-vdW-DF2 made the structures and vibrations, from starts that learned potentials proposed, and r²SCAN+rVV10, optB88-vdW and RPBE are single points on those structures. optB88-vdW is close kin to rev-vdW-DF2, so their agreement shows little. RPBE has no dispersion, so it binds large fragments too weakly, to the slab and to each other. A star marks what is adsorbed. Energies are electronic, with no zero-point energy unless they say so. PET-MAD ran with D3 dispersion. The slab is Mo24Si60, with its lowest 48 atoms held, in a cell of 1.24 nm² by 25 Å, with a dipole correction. Its k-mesh is 2×2 shifted for structures and 3×3 for energies, which are extrapolated from a Gaussian smearing of 0.2 eV. Each energy had a search for lower electronic states. rev-vdW-DF2's also tested for a magnet, and the other methods have spin only where it found one. In a bond or a structure the slab's atoms are marked (s) and the layer's (l), and z is from the slab's highest atom under the layer alone. Atoms count as bonded within 1.22 times the sum of their covalent radii plus 0.1 Å, and hollows of different stacking aren't told apart. Wavenumbers are with the slab held still, so by the reduced mass the stretch of a bond to one of its atoms is too low, by up to about half where that atom is much the lighter. The layer is held still too, so the stretch of a heavy atom's bond to one of its light atoms can be several times too low. The layer's copies are spectators, and whatever the equation names is added to them. Every structure has that same count, which stay whole on the slab but are arranged anew, and its energy is taken against the layer alone, as its own search arranged it, which needn't be the lowest way. What is added can squeeze the spectators into the rest of a small cell, which can cost more than on a wide face at this coverage. Only a metal atom that is added, bare or in a complex, may bond to spectators, and not if one of its ligands is their like. Any other bond to one counts as another species, and so as another step. Whether such a layer would form, or last at a process's temperature, isn't tested here. Each reactant and product is at its lowest found, in a cell of its own with the whole layer. But MoO2Br2* was sought by landing the free molecule, so a lower form may lie behind a barrier. A path may pass through such a form, and the values still count from the given one.", "the_layer_alone_in_rev-vdW-DF2": {"copies_by_their_bonds": {"O to 2 Si": 9, "O to 1 Mo and 2 Si": 6}, "it_rebuilds_the_face": "It moves atoms of the slab by up to about 1.5 Å."}, "search": "The learned potential PET-MAD began 18 scans and 40 guesses with the bonds half made, tried tops in 64 further arrangements of the spectators, and refined the lowest. DFT tried 1 of its lowest paths, and a lower one may exist. Moves between sites, of the spectators too, are taken to be faster than the step.", "known_errors": ["Against 15 barriers of small molecules on Ru, Rh, Ir and NiAl, derived from measurements (three are those of functionals that match molecular beams, one of them RPBE), the mean absolute error was 0.41 eV (46% of the mean size) in rev-vdW-DF2, 0.50 (55%) in r²SCAN+rVV10, 0.35 (39%) in optB88-vdW and 0.16 (18%) in RPBE. On average rev-vdW-DF2 put the 7 from the gas 0.56 eV (77%) too low, the 5 splittings on the surface 0.29 eV (31%) too low and the 3 recombinations 0.28 eV (22%) too high. In rev-vdW-DF2, 29 differences between them of over 0.2 eV (0.87 on average) were 58% off, and 86% had the right sign. So rev-vdW-DF2 missed our pass mark (0.2 eV and 25%, with differences under 50% off and 85% right in sign). RPBE met it. Trends between faces are barely tested. No measured case had a halogen, a precursor or a large ligand, or was on Mo or a silicide.", "In all 26 whole reactions that were checked against tabulated enthalpies (of metal halides, carbonyls and RuO₄), all four methods put the way from the gaseous precursor to the film too far uphill, by a mean 1.6 to 1.9 eV a molecule (47% to 57% of the mean size). Their spread doesn't show this error, and how it's shared among the steps is unknown.", "That check is of clean faces. Among spectators only two values were checked, water's binding among O on Ru and CO's barrier to burning among O on Rh (with 0.44 of a layer, against the measured 0.5), and the mean absolute error was 0.18 eV (20% of the mean size) in rev-vdW-DF2, 0.33 (37%) in r²SCAN+rVV10, 0.18 (21%) in optB88-vdW and 0.27 (30%) in RPBE. These are too few for a pass.", "A lower arrangement may exist. A fragment that is no step's reactant has seldom had such a start.", "Of 161 random states and tops on covered faces, a search twice as long from another seed found one lower by over 0.1 eV for 29 (18%), by 1.12 eV at most, and only a higher one for 25. It found one for 1 of the 2 that had none.", "In 14 random cases with no spin in the narrower cells, VASP's r²SCAN+rVV10 gave the saddles' heights over their two ends within 0.008 eV of this program's on average (1.0% of their mean size), and 0.04 eV at worst."], "outcome": "The top is a saddle that was converged on DFT's forces, with a negative curvature along its mode. DFT relaxations from its two sides gave the structures before and after it. Those could stop at 0.05 eV/Å, so either may be a shelf and no true minimum.", "top_above_the_reactants_eV": {"covered": {"rev-vdW-DF2": 1.95, "r²SCAN+rVV10": 1.99, "optB88-vdW": 2.16, "RPBE": 3.12, "range": "1.17 eV, 51% of their mean size (0.21 eV without RPBE)"}, "clean": {"rev-vdW-DF2": 0.11, "r²SCAN+rVV10": -0.08, "optB88-vdW": 0.15, "RPBE": 0.11}}, "top_above_the_free_molecule_eV": {"covered": {"rev-vdW-DF2": 0.39, "r²SCAN+rVV10": -0.24, "optB88-vdW": 0.31, "RPBE": 2.46, "range": "2.70 eV, 318% of their mean size (0.63 eV without RPBE)", "signs": "differ"}, "clean": {"rev-vdW-DF2": -2.93, "r²SCAN+rVV10": -3.42, "optB88-vdW": -2.95, "RPBE": -1.32}}, "top_above_the_products_eV": {"covered": {"rev-vdW-DF2": 2.15, "r²SCAN+rVV10": 2.07, "optB88-vdW": 2.44, "RPBE": 2.8, "range": "0.73 eV, 31% of their mean size (0.37 eV without RPBE)"}, "clean": {"rev-vdW-DF2": 1.18, "r²SCAN+rVV10": 1.21, "optB88-vdW": 1.16, "RPBE": 1.48}}, "reaction_energy_eV": {"covered": {"rev-vdW-DF2": -0.2, "r²SCAN+rVV10": -0.09, "optB88-vdW": -0.27, "RPBE": 0.32, "range": "0.59 eV, 268% of their mean size (0.18 eV without RPBE)", "signs": "differ, but only by RPBE's"}, "clean": {"rev-vdW-DF2": -1.07, "r²SCAN+rVV10": -1.29, "optB88-vdW": -1.01, "RPBE": -1.37}}, "rise_of_the_top_from_the_clean_face_eV": {"rev-vdW-DF2": 3.32, "r²SCAN+rVV10": 3.18, "optB88-vdW": 3.26, "RPBE": 3.78, "range": "0.60 eV, 18% of their mean size (0.14 eV without RPBE)", "signs": "agree"}, "rates": {"about": "By transition-state theory, at kT/h over the highest in free energy of the top and the two sides, with no tunnelling, diffusion or count of equivalent paths. Where two fragments meet, a constant is per site, and is to be multiplied by both coverages. The adsorbate's atoms vibrate harmonically on a rigid slab, with imaginary modes and those under 50 cm⁻¹ raised to that, which understates the entropy of what is loosely bound. They leave out the layer's own vibrations and the entropy of its arrangements.", "°C": [200, 300, 400], "forward": {"rev-vdW-DF2_zero_point_change_to_the_top_eV": 0.02, "rev-vdW-DF2_prefactor_over_the_top_at_300_°C_per_s": "3.3e+10", "log10_rate_constant_per_s": {"rev-vdW-DF2": [-10.4, -6.8, -4.3], "r²SCAN+rVV10": [-10.9, -7.2, -4.6], "optB88-vdW": [-12.7, -8.7, -5.9], "RPBE": [-22.9, -17.1, -13.0], "range": [12.5, 10.3, 8.7], "range_without_RPBE": [2.3, 1.9, 1.6]}}, "backward": {"rev-vdW-DF2_zero_point_change_to_the_top_eV": 0.03, "rev-vdW-DF2_prefactor_over_the_top_at_300_°C_per_s": "9.1e+10", "log10_rate_constant_per_s": {"rev-vdW-DF2": [-12.1, -8.2, -5.3], "r²SCAN+rVV10": [-11.4, -7.5, -4.8], "optB88-vdW": [-15.2, -10.7, -7.5], "RPBE": [-19.1, -13.9, -10.2], "range": [7.7, 6.4, 5.4], "range_without_RPBE": [3.8, 3.2, 2.7]}}, "from_the_gas": {"about": "Of an ideal gas that is trapped at every collision, and then either leaves or takes this step, on 15 sites a nm². It assumes a free way to where the path begins, which may be a ready hole in the layer, so the real chance may be orders of magnitude lower.", "collisions_per_site_and_s_at_10_Pa": [4800.0, 4300.0, 4000.0], "log10_chance_per_collision_if_the_way_in_is_free": {"rev-vdW-DF2": [-11.9, -10.9, -10.3], "r²SCAN+rVV10": [-5.2, -5.4, -5.6], "optB88-vdW": [-11.1, -10.3, -9.7], "RPBE": [-34.0, -29.2, -25.8], "range": [28.8, 23.8, 20.2], "range_without_RPBE": [6.7, 5.5, 4.7]}}}, "in_rev-vdW-DF2": {"apart": {"MoO2Br2*": "O to 1 Si", "MoO2Br*": "Mo to 2 Si; Br to 1 Si; O to 1 Si", "Br*": "Br to 1 Si"}, "along_the_path": {"before": {"eV_against_the_top_on_the_structures_mesh": -0.37, "parting_Mo1–Br3_Å": 2.95, "bonded": "Mo to 1 Mo and 4 Si; Br to 1 Si (×2); O to 1 Si (×2)"}, "top": {"eV_against_the_top_on_the_structures_mesh": 0.0, "parting_Mo1–Br3_Å": 4.19, "bonded": "Mo to 1 Mo and 4 Si; Br to 1 Si; Br to 2 Si; O to 1 Si (×2)"}, "after": {"eV_against_the_top_on_the_structures_mesh": -1.12, "parting_Mo1–Br3_Å": 5.43, "bonded": "Mo to 1 Mo and 4 Si; Br to 1 Si (×2); O to 1 Si (×2)"}}, "at_the_top": {"bonds_to_the_slab_Å": {"Mo1–Si(s)": [2.57, 2.6, 2.67, 2.99], "Mo1–Mo(s)": [2.6], "Br2–Si(s)": [2.4], "Br3–Si(s)": [2.62, 2.73], "O4–Si(s)": [1.63], "O5–Si(s)": [1.7]}, "own_bonds_Å": {"Mo1–Br2": 2.7, "Mo1–O4": 1.93, "Mo1–O5": 1.85}, "bader_charge_e": -2.27, "bader_charges_e": {"Mo1": 1.25, "Br2": -0.49, "Br3": -0.47, "O4": -1.33, "O5": -1.22}, "work_function_eV": {"the_layer_alone": 5.82, "with_it": 5.68}, "wavenumbers_cm-1": "40i 70 101 105 134 137 172 199 213 240 299 547 560 714 744", "to_the_nearest_spectators_Å": ["O5–O(l) 2.59", "O5–O(l) 2.68", "O4–O(l) 2.86"], "structure_Å": "Mo1 0.00 0.00 0.98; Br2 -1.57 1.84 2.18; Br3 2.87 -2.84 2.08; O4 1.44 0.98 1.81; O5 -1.18 -1.37 1.37; Mo(s) -0.20 0.18 -1.61; Si(s) -1.02 2.20 -0.13; Si(s) 1.88 -1.49 0.07; Si(s) -1.69 -1.56 -0.24; Si(s) 2.57 1.50 0.77; Si(s) 4.59 -3.19 -0.01; O(l) -1.85 -3.25 -0.29; O(l) -3.35 -1.28 -0.21; O(l) 4.01 2.10 1.25"}}, "notes": ["MoO2Br2* is bound differently on the clean face (Mo to 1 Mo and 3 Si; Br to 1 Si; O to 1 Si (×2)), so the two faces' values are of unlike states.", "Where a top lies below the reactants or the products, the barrier is only the rise to the higher of those."], "doubts": ["Some of these results are doubtful; see the notes after them."], "notes_on_the_results": {"doubts": ["MoO2Br2*, with the layer, moves an atom of the slab by about 1.94 Å, so it doesn't simply lie on the face as that was cut.", "On PET-MAD 11 of 56 starts of MoO2Br2* broke up, so it may split where it reaches the slab, as most of those starts put it in a ready hole in the layer. Its state is only the lowest that stayed whole.", "In rev-vdW-DF2 3 of 5 starts of MoO2Br2* on the clean face didn't stay as they were. The lowest of those became MoO2* + 2 Br*, 1.08 eV below the given state, which may be short-lived.", "MoO2Br*, with the layer, moves an atom of the slab by about 1.46 Å, so it doesn't simply lie on the face as that was cut.", "MoO2Br* on the clean face moves distant atoms of the slab by up to 0.41 Å, so its energy may include a change of the face itself.", "Br*, with the layer, moves an atom of the slab by about 1.84 Å, so it doesn't simply lie on the face as that was cut.", "The top, with the layer, moves an atom of the slab by about 1.83 Å, so it doesn't simply lie on the face as that was cut."]}, "run_times": ["a search for a fragment's layers with the learned potential PET-MAD (105 atoms): 2,355 s on 16 vCPUs (AMD EPYC).", "anneals by molecular dynamics, and relaxations with a learned potential, and not DFT (99 atoms): 109 s on one shared H100.", "relaxations with a learned potential, and not DFT (99 atoms): 1 s on one shared H100.", "rev-vdW-DF2 relaxation of a slab in our DFT code, 5 runs (99 atoms): 56 to 269 s each on 16 vCPUs (AMD EPYC).", "rev-vdW-DF2 single point on a slab in our DFT code, with a search for lower electronic states, 2 runs (99 atoms): 24 to 189 s each on 16 vCPUs (AMD EPYC).", "a search for a fragment's poses with the learned potential PET-MAD (89 atoms): 1,101 s on 16 vCPUs (AMD EPYC).", "a search for a step's saddles with the learned potential PET-MAD, 2 runs (89 to 104 atoms): 1,097 to 3,029 s each on 16 vCPUs (AMD EPYC).", "a search for a fragment's poses among spectators with the learned potential PET-MAD (104 atoms): 1,011 s on 16 vCPUs (AMD EPYC).", "rev-vdW-DF2 search for a saddle and its ends in our DFT code, with the learned potential PET-MAD choosing the steps (104 atoms): 872 s on 16 vCPUs (AMD EPYC).", "r²SCAN+rVV10 single point on a slab in our DFT code, with a search for lower electronic states, 2 runs (99 to 104 atoms): 122 to 447 s each on 16 vCPUs (AMD EPYC, Intel Xeon).", "optB88-vdW single point on a slab in our DFT code, with a search for lower electronic states, 2 runs (99 to 104 atoms): 39 to 45 s each on 16 vCPUs (AMD EPYC).", "RPBE single point on a slab in our DFT code, with a search for lower electronic states, 2 runs (99 to 104 atoms): 28 to 103 s each on 16 vCPUs (AMD EPYC, Intel Xeon).", "rev-vdW-DF2 single point on a slab in our DFT code, with a search for lower electronic states (104 atoms): 428 s on 32 vCPUs (Intel Xeon).", "rev-vdW-DF2 force constants of an adsorbate by finite differences in our DFT code (104 atoms): 1,373 s on 16 vCPUs (Intel Xeon)."]}